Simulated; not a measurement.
{"formula": "Fe7Pt", "space_group": "Im-3m", "property": "orbital make-up of the electronic states", "method": {"name": "r²SCAN, with Löwdin's projections of the states", "program": "our DFT code", "known_error": "In our tests on 61 crystals, our DFT code and VASP agreed within 0.05 eV on a centre and 1 point on a share nine times in ten, but another choice of orbitals often changes a share by 10 to 60% of itself, and typically moves a centre by 0.1 eV, or by 0.3 for an early metal's d and 0.7 for a metal's p."}, "notes": ["Our DFT code projects the states on free atoms' orbitals, made orthogonal by Löwdin's method, and our own script averages over energy, so counts and shares are approximate.", "A shell's centre is the mean energy of the middle 80% of its filled states, over all its element's atoms, and its marks are the means around their 10% and 90% points. Its count includes its share of the bonds, so a formally empty shell has one too.", "Energies are from the Fermi level, and states are counted down to −12 eV. A shell may have gaps between its marks, so its centre is a mean and needn't be a level. Weight in a distant band can pull a mark far out, and the centre too.", "Densities of states are of both spins, and are converged to about 5%, except beside narrow peaks and in dips. Those at the Fermi level are averaged over about 0.1 eV, so beside a steep edge they take in its tail.", "The rest of the states lies in shells that aren't named, such as most elements' outer s, or in no orbital, as between the atoms. Most metals' empty p shells aren't projected on, so their neighbours' counts and shares take in part of that weight.", "These states are calculated without spin–orbit coupling, which would split Pt 5d.", "The remaining notes are on the crystal's structure and ground state.", "r²SCAN puts the magnetic metals Cr, Fe and Co too low in energy beside many of their compounds, so one that has been made can seem unstable, most of all where that element is among its competing phases.", "r²SCAN can give a metal moments that are too large, or that the real one lacks, and can choose the wrong order."], "values": {"filled_shells": {"Fe 3d": {"electrons_per_atom": 6.7, "centre_eV": -2.53, "lower_mark_eV": -4.8, "upper_mark_eV": -0.8}, "Pt 5d": {"electrons_per_atom": 8.9, "centre_eV": -4.66, "lower_mark_eV": -6.1, "upper_mark_eV": -1.9}}, "states_at_the_fermi_level_per_eV_per_atom": 0.33, "mean_states_per_eV_per_atom_in_ranges_from_the_fermi_level": {"−1.5 to 0 eV": 1.2, "−0.3 to 0 eV": 0.66, "0 to 0.3 eV": 0.32, "0 to 1.5 eV": 0.6}, "shares_at_the_fermi_level_percent": {"Fe 3d": 74, "Pt 5d": 4, "the rest": 23}, "states_at_the_fermi_level_per_eV_per_atom_of_its_element": {"Fe 3d": 0.28, "Pt 5d": 0.1}}, "structure": {"cell": {"a": 5.827}, "sites": [["Fe", "6b", 0, 0.5, 0.5], ["Fe", "8c", 0.25, 0.25, 0.25], ["Pt", "2a", 0, 0, 0]], "relaxed_in": "r²SCAN", "starting_structure": "a calculated one, made by putting other elements into a structure from the Materials Project or the Crystallography Open Database and relaxing it with the learned potential PET-OMat"}, "ground_state": {"method": "r²SCAN", "program": "our DFT code", "energy_above_hull_meV_per_atom": 9, "magnetic_order": "ferromagnetic"}, "notes_on_the_results": {"notes": ["Within 1.5 eV of the Fermi level the density of states, per eV and atom and averaged over about 0.1 eV, is highest (2.13) at −1.10 eV. It stays above half of that from −2.63 to −0.73 eV. Within 1.5 eV of the Fermi level it is lowest (0.30) at +0.10 eV.", "The remaining notes are on the crystal's structure and ground state.", "Another structure of this formula, one from our own calculations in space group Cmmm, lies 5 meV per atom below the crystal."]}, "run_times": {"this_property": ["Our DFT code, r²SCAN single point with density of states (8 atoms, 9×9×9 k-mesh, 16×16×16 k-mesh for the density of states, spin-polarised): 17 s on 16 vCPUs (AMD EPYC)."]}}